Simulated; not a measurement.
{"formula": "Ga2SnGeS6", "space_group": "Fdd2", "property": "band gap under pressure", "method": {"name": "r²SCAN+rVV10, from cells of slightly less and more volume with the shape and atoms relaxed, at 0 K", "program": "dft", "known_error": "In our tests of r²SCAN on nine mostly stiff crystals without moments, the gap's dE/d ln V was on average 1.0 eV from the measured one and its dE/dP 7 meV per GPa, though a soft crystal's error per GPa can be many times that."}, "notes": ["The slopes leave out spin–orbit coupling, which can change them.", "The remaining notes are on the crystal's structure and ground state.", "The gap in r²SCAN+rVV10 is typically 20 to 30% too narrow, by our tests."], "caution": "Some of these results are doubtful; see the notes after them.", "values": {"gap_slope_with_pressure_meV_per_GPa": 91.8, "gap_slope_with_log_volume_eV": -2.64, "least_direct_gap_slope_with_log_volume_eV": -2.64, "hydrostatic_bulk_modulus_GPa": 28.7}, "structure": {"cell": {"a": 7.167, "b": 45.27, "c": 11.646}, "sites": [["Ga", "16b", 0.0075, 0.1844, 0], ["Ga", "16b", 0.0268, 0.1336, 0.2306], ["Sn", "16b", 0.04, 0.3256, 0.0976], ["Ge", "8a", 0, 0, 0.3129], ["Ge", "8a", 0, 0, 0.8022], ["S", "16b", -0.0021, 0.0397, 0.2031], ["S", "16b", 0.0135, 0.3695, 0.924], ["S", "16b", -0.0049, 0.1441, 0.8933], ["S", "16b", 0.0074, 0.2544, 0.1773], ["S", "16b", 0.0172, 0.0392, 0.6861], ["S", "16b", 0.0923, 0.1809, 0.1857]], "relaxed_in": "r²SCAN+rVV10", "starting_structure": "a calculated one from the Materials Project"}, "ground_state": {"method": "r²SCAN+rVV10", "program": "dft", "energy_above_hull_meV_per_atom": 48, "band_gap_eV": 1.51, "band_gap_with_spin_orbit_eV": 1.51, "magnetic_order": "none"}, "notes_on_the_results": {"notes": ["With 2% less and more volume (steps of 0.02 in ln V), and the shape and atoms relaxed, the pressure changes by +0.61 and −0.54 GPa, which is a bulk modulus of 28.7 GPa. Each 1% of volume changes a by 0.22%, b by 0.28% and c by 0.50%.", "The r²SCAN+rVV10 gap changes by +54 meV when squeezed and by −51 meV when stretched, so dE/d ln V is −2.64 eV and dE/dP is 91.8 meV per GPa.", "The gap stays direct, so the least direct gap has nearly the same slope.", "A small strain leads to a lower energy, so the structure may be unstable, and these results are for it with its symmetry kept."]}, "run_times": {"this_property": ["r²SCAN+rVV10 relaxation in a fixed cell, 8 runs (40 atoms, 45 k-points): from 54 s (4 steps) to 97 s (6 steps) on 16 vCPUs (AMD EPYC), summing to 9.9 min.", "r²SCAN+rVV10 single point with band energies, 3 runs (40 atoms, 15 k-points, bands at 25 k-points): 18 to 29 s each on 16 vCPUs (AMD EPYC), summing to 76 s.", "Together these used 3.0 vCPU-hours."]}}